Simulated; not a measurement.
{"formula": "CaSO4", "space_group": "P2_1/c", "property": "relaxed structure and formation energy", "method": {"name": "r²SCAN", "program": "dft", "known_error": "On oxides and halides in our tests, it missed measured formation enthalpies by 0.07 eV per atom and volumes by 1% on average. Its competing phases and elements may have used any of our builds. Put on one zero, their energies agreed within 0.13 meV per atom in nine of ten, but about one magnetic run in fifty ended in another state."}, "notes": ["A learned potential took the relaxation's first steps, and DFT finished it. No distortion of lower symmetry was looked for, except any that an order of spins or orbitals brings, so the crystal may be unstable against one.", "The hull is built from a list of measured and predicted phases of these elements, in the same method. Most of those were relaxed by a learned potential and then loosely by DFT, which in a few left the potential's cell as it was.", "A label such as O1 counts that element's sites, in the structure's order.", "The formation energy is relative to fcc Ca, orthorhombic S₈ and O₂ molecules.", "A real form can lie above another if it is made at high pressure or temperature. DFT can also misrank two forms, as r²SCAN puts rutile above anatase, and hcp Co above bcc.", "The gap in r²SCAN is typically 20 to 30% too narrow, by our tests."], "structure": {"cell": {"a": 6.357, "b": 6.893, "c": 8.092, "beta": 126.53}, "sites": [["Ca", "4e", 0.1847, 0.1555, 0.2809], ["S", "4e", 0.3104, 0.662, 0.1965], ["O", "4e", 0.1306, 0.6678, 0.6205], ["O", "4e", 0.1944, 0.5096, 0.2481], ["O", "4e", 0.3329, 0.6011, 0.0324], ["O", "4e", 0.4214, 0.2096, 0.1253]], "relaxed_in": "r²SCAN", "before_relaxation": {"source": "a calculated one from the Materials Project", "space_group": "P2_1/c", "cell": {"a": 6.431, "b": 6.987, "c": 8.189, "beta": 126.21}, "sites": [["Ca", "4e", 0.1901, 0.1543, 0.2836], ["S", "4e", 0.3086, 0.6608, 0.1968], ["O", "4e", 0.131, 0.6695, 0.6206], ["O", "4e", 0.1914, 0.5103, 0.2476], ["O", "4e", 0.3341, 0.5987, 0.0354], ["O", "4e", 0.4258, 0.2081, 0.1265]]}}, "values": {"formation_energy_eV_per_atom": -2.377, "energy_above_hull_meV_per_atom": 14, "cohesive_energy_eV_per_atom": 5.11, "band_gap_eV": 7.04, "gap_is_direct": true, "least_direct_gap_eV": 7.04, "density_g_per_cm3": 3.17, "volume_Å3_per_atom": 11.87, "magnetic_order": "none", "dimensions_of_bonding": 3, "is_polar": false, "nearest_neighbours_Å": {"S–O": 1.47, "Ca–O": 2.42}, "neighbours": {"Ca": "9 O at 2.42 to 2.84 Å [1 more O at 3.18 Å]", "S": "4 O (1 at 1.47, 2 at 1.48 and 1 at 1.49 Å)", "O1": "1 S at 1.49 Å and 3 Ca (1 at 2.50, 1 at 2.61 and 1 at 2.84 Å)", "O2": "1 S at 1.48 Å and 2 Ca at 2.46 and 2.49 Å", "O3": "1 S at 1.48 Å and 2 Ca at 2.42 and 2.51 Å", "O4": "1 S at 1.47 Å and 2 Ca at 2.43 and 2.50 Å"}, "shortest_distances_of_other_pairs_Å": {"Ca–S": 3.1}, "lowest_mixture_of_other_formulas": [{"formula": "CaS2O7", "space_group": "P-1", "share_of_atoms": 0.833, "formation_energy_eV_per_atom": -1.92, "structure_is_by_analogy": true}, {"formula": "CaO", "space_group": "Fm-3m", "share_of_atoms": 0.167, "formation_energy_eV_per_atom": -3.219, "structure_is_from": "the Materials Project"}], "energy_above_that_mixture_meV_per_atom": -240}, "measured": ["Measured on CaSO4 (Cmcm): cohesive energy 2887.8 kJ/mol (298 K, standard enthalpy of atomisation).", "Measured on CaSO4 (anhydrite, Cmcm): density 2.95 g/cm³ (given as specific gravity).", "Measured on CaSO4 (anhydrite, Cmcm): density 2.9 g/cm³ (specific gravity).", "Measured on CaSO4 (orthorhombic, Cmcm): density 2.96 g/cm³ (298 K).", "Measured on CaSO4 (anhydrite, Cmcm): formation enthalpy -342.4 kcal/mol, or -2.475 eV/atom (298 K).", "Measured on CaSO4 (Cmcm): formation enthalpy -2.4773 eV/atom (298 K, insoluble form).", "Measured on CaSO4 (Cmcm): formation enthalpy -1434.5 kJ/mol (298 K, anhydrous).", "Measured on CaSO4 (Cmcm): volume 12.76 Å³/atom (diffraction).", "Measured on CaSO4 (Cmcm): volume 12.72 Å³/atom (diffraction).", "Measured on CaSO4 (Cmcm): volume 12.73 Å³/atom (diffraction)."], "notes_on_the_results": {"notes": ["Through its 9 O, Ca shares edges with 6 Ca and 2 S, and corners with 5 S. Through its 4 O, S shares edges with 2 Ca, and corners with 5 Ca.", "The crystal lies 14 meV per atom above another structure of this formula, a measured one (COD 9017811) in space group Cmcm. That structure has a formation energy of −2.392 eV per atom and 12.7 Å³ per atom, and is listed with 12 atoms in its primitive cell. On its own mesh of k-points, that structure's gap is 6.9 eV in r²SCAN.", "The relaxed crystal is itself among the listed phases, one from the Materials Project, and the Materials Project or the COD lists a sample in its space group.", "No moments survive from a start with parallel spins.", "The band gap is direct, at Γ."]}, "run_times": {"relaxation_and_ground_state": ["The learned potential PET-MAD, first guess at the structure, which DFT may not use (24 atoms): 10 s on 4 vCPUs (AMD EPYC).", "r²SCAN single point, 2 runs (24 atoms): 20 s (36 k-points, spin-polarised) and 42 s (144 k-points) on 4 vCPUs (Intel Xeon).", "r²SCAN relaxation (24 atoms, 36 k-points, 5 steps): 26 s on 4 vCPUs (Intel Xeon Platinum 8259CL).", "r²SCAN single point with band energies, 2 runs (24 atoms, 36 k-points): 9 s (bands at 5 k-points) and 34 s (bands at 98 k-points) on 4 vCPUs (Intel Xeon 6975P-C).", "Together these used 9.4 vCPU-minutes."]}}